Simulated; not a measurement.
{"formula": "Zr6NiBi2", "space_group": "P-62m", "property": "surface energy and work function", "of": {"face": "(1 1 -2 0)", "terminations": ["Zr, with 2 Zr at 0.29 Å beneath it as cut", "2 Zr, with NiBi2 at 0.93 Å beneath it as cut"]}, "method": {"name": "r²SCAN on a slab", "program": "dft", "known_error": "In our r²SCAN tests, work functions were 0.2 eV too low on average and up to 0.7 (37 faces of 16 crystals), and five elements' mean surface energies within 21% of measurement; compounds' are untested."}, "notes": ["The slab has no spin, so any moment that Ni would take up at the face is left out.", "The surface stress is rough: in our test on one face of a metal, it went from 0.8 to 1.9 N/m with the mesh and the thickness.", "The cut breaks 19.7 Zr–Zr (3.29 to 3.45 Å), 15.8 Zr–Bi (3.05 to 3.08 Å) and 2.0 Zr–Ni (3.11 Å) bonds per nm², for the two new faces together.", "The slab's two sides differ, so its energy and stress are their means, and any pair of numbers is in the order of the terminations.", "The slab is bare and stoichiometric. A learned potential (PET-OMat) chose its cut and starting positions, from which r²SCAN relaxed it, with its middle held. A reconstruction may have been missed, and no other thickness was tried.", "The values leave out spin–orbit coupling."], "structure": {"cell": {"a": 7.87, "c": 3.718}, "sites": [["Zr", "3f", 0.3957, 0, 0], ["Zr", "3g", 0.7646, 0, 0.5], ["Ni", "1a", 0, 0, 0], ["Bi", "2d", "1/3", "2/3", 0.5]], "relaxed_in": "r²SCAN", "starting_structure": "a calculated one from the Materials Project", "slab": {"atoms": 27, "thickness_A": 11.8, "surface_cell": {"a": 3.72, "b": 13.63, "gamma": 90.0}}}, "values": {"mean_surface_energy_J_per_m2": 1.42, "work_function_eV": [3.77, 3.25], "mean_tensile_surface_stress_averaged_over_directions_N_per_m": 0.4, "outer_atoms_move_out_from_slab_middle_A": [{"Zr": -0.01}, {"Zr": -0.17}]}, "ground_state": {"method": "r²SCAN", "program": "dft", "energy_above_hull_meV_per_atom": 0, "magnetic_order": "none"}, "run_times": {"this_property": ["The learned potential PET-OMat, first guess at the structure, which DFT may not use (9 atoms): 11 s on 4 vCPUs (Intel Xeon).", "The learned potential PET-OMat, screening and relaxations of candidate slabs, 3 runs (at most 112 atoms): from 36 s (1 face) to 4.6 min (9 faces) on 16 vCPUs, summing to 6.0 min.", "r²SCAN relaxation in a fixed cell, 2 runs (cell with vacuum): 42 s (18 atoms, 50 k-points, 5 steps) and 46 s (27 atoms, 25 k-points, 6 steps) on 16 vCPUs (Intel Xeon).", "r²SCAN relaxation in a fixed cell (27 atoms, 30 k-points, cell with vacuum, 6 steps): 1.9 min on 4 vCPUs (Intel Xeon 6975P-C).", "r²SCAN single point, 2 runs (cell with vacuum): 34 s (18 atoms, 105 k-points) and 41 s (27 atoms, 49 k-points) on 16 vCPUs (Intel Xeon).", "r²SCAN single point, 4 runs: from 53 s (9 atoms, 882 k-points) to 3.7 min (27 atoms, 60 k-points, cell with vacuum) on 4 vCPUs (Intel Xeon), summing to 6.9 min.", "Together these used 2.9 vCPU-hours.", "These runs were for 3 cuts of its faces together."]}}